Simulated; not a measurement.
{"formula": "RbNaTcCl6", "space_group": "P-31c", "property": "refractive index and optical absorption", "method": {"name": "r²SCAN+rVV10 by independent particles, moved to HSE06's gap, without excitons, local fields, phonons or spin–orbit coupling", "program": "dft", "known_error": "We have no test on magnets, and in our tests on 54 other crystals with direct gaps over 1.2 eV, it missed the refractive index measured below the gap by 3% on average."}, "notes": ["In a magnet one shift for all transitions is crude, and those within an ion's own shell, which colour many such crystals, are missing.", "The onsets share the error of HSE06's gap. In our one test on a magnet of a 4d or 5d metal HSE06's gap was about 2 eV wider than the measured one, and in 44 magnetic insulators of 3d metals it missed by 0.7 eV on average.", "The remaining notes are on the crystal's structure and ground state.", "Without a U, the gap in r²SCAN+rVV10 of a compound with moments on an open d shell can be several times too narrow.", "r²SCAN+rVV10 can choose the wrong magnetic order, or give one to a crystal that really has none."], "caution": "Some of these results are doubtful; see the notes after them.", "structure": {"cell": {"a": 6.774, "c": 13.61}, "sites": [["Rb", "2b", 0, 0, 0], ["Na", "2c", "1/3", "2/3", 0.25], ["Tc", "2d", "2/3", "1/3", 0.25], ["Cl", "12i", 0.0433, 0.3897, 0.6488]], "relaxed_in": "r²SCAN+rVV10", "starting_structure": "a calculated one from the Alexandria database"}, "values": {"refractive_index_at_long_wavelengths": 1.75, "electronic_permittivity": 3.08, "refractive_index_at_589_nm": 1.81, "refractive_index_at_589_nm_by_polarisation": {"across c": 1.81, "along c": 1.8}, "birefringence_at_long_wavelengths": 0.005, "birefringence_at_589_nm": 0.008, "abbe_number": 18, "onset_of_direct_absorption_at_1_per_μm_eV": 3.5, "onset_above_band_gap_eV": 0.12, "onset_of_direct_absorption_at_10_per_μm_eV": 4.4, "direct_absorption_at_589_nm_per_μm": 0, "efficiency_of_an_ideal_solar_cell_0.5_μm_thick_by_direct_absorption_percent": 0.9}, "ground_state": {"method": "r²SCAN+rVV10", "program": "dft", "energy_above_hull_meV_per_atom": 65, "magnetic_order": "antiferromagnetic"}, "notes_on_the_results": {"notes": ["Every transition is moved up by 1.19 eV, which makes the least direct gap 3.40 eV, as in HSE06. That is also its band gap, to within 0.02 eV.", "The transition across r²SCAN+rVV10's least direct gap is forbidden or nearly so: its Kane energy 2|p|²/m is under 0.01 eV. The first transition at that point whose mean Kane energy is 1 eV or more lies 1.11 eV higher.", "The polarisations' onsets lie close together: their spread, from where one reaches 1 per μm to where all do, is 0.05 eV.", "Up to 10 eV, the mean ε₂, smoothed by 0.1 eV, has 6 peaks, of which the lowest in energy and the most prominent are 0.35 at 3.6 eV, 5.0 at 4.7 eV, 4.9 at 7.0 eV and 4.3 at 7.7 eV.", "The order of its spins splits polarisations that the given structure makes alike, so the spread of the onsets is unsure, and the birefringence may owe something to that order."]}, "run_times": {"this_property": ["HSE06 single point with band energies (36 atoms, 6 k-points, bands at 8 k-points, spin-polarised): 2.0 min on 32 vCPUs (AMD EPYC).", "r²SCAN+rVV10 single point with independent-particle optics (36 atoms, 54 k-points, 359 bands, k·p interpolation between the k-points, spin-polarised): 6.3 min on 16 vCPUs (Intel Xeon).", "r²SCAN+rVV10 single point with independent-particle optics (36 atoms, 54 k-points, 1 k-point for the optics, 87 empty bands, spin-polarised): 95 s on 16 vCPUs (Intel Xeon).", "Together these used 3.2 vCPU-hours."]}}